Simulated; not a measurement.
{"formula": "La2O3", "space_group": "P-3m1", "property": "a dopant's or impurity's charge states, levels and formation energy", "of": {"defect": "Zn on La's site"}, "series": ["Guests on La's site in La2O3 (P-3m1)", "Zn on La's site in different crystals"], "results": {"r²SCAN": {"method": {"name": "r²SCAN supercell at one k-point, searched from several starting structures in PBEsol, corrected for its size, and set against HSE06's band edges, with the energies of the states that are stable or nearly so from a larger supercell of 120 atoms", "program": "VASP 6.6.1 for the supercells and the alignment of the band edges, and our DFT code for the host's permittivities, gap in HSE06 and competing phases, with our own scripts for the search, the relaxations and the size correction", "known_error": "As it's run here, 23 levels of single acceptors were 0.20 eV from measured ones on average, or 48% of their mean depth, and mostly too deep. It gave no value for 1 more, which may be the harder ones. The tests of the method as it's run here weren't blind: the calculation, and our rules for which values count, were refined after results on those cases had been seen, though nothing was fitted to them. With earlier builds and no larger supercell, a blind test missed our pass mark on 15 acceptors, whose depths were 0.20 eV from measured ones on average (75% of the mean depth), and mostly too large. Formation energies were checked only for 8 interstitial 3d metals in Si, and were 0.43 eV (16%) from measured ones on average, and mostly too low.", "formation_energies": "They are VASP's, all lowered by 0.10 eV, which is our DFT code's difference from it on single points at a charge of −1, each with its own elements. That is because VASP's PAW files here are lighter."}, "values": {"host_band_gap_in_HSE06_eV": 5.28, "stable_charges": [1, -1, -3], "further_charges_may_be_stable": true, "transition_levels": [{"charges": "+1/-1", "above_valence_band_eV": 1.21, "below_conduction_band_eV": 4.07}, {"charges": "-1/-3", "above_valence_band_eV": 4.59, "below_conduction_band_eV": 0.69}], "formation_energy_with_fermi_level_at_valence_band_top_eV": {"+1": 0.7, "0": 2.35, "-1": 3.13, "-2": 8.01, "-3": 12.31}, "formation_energy_with_fermi_level_in_mid_gap_eV": 0.49, "growth_for_these_energies": {"favours_the_defect": "most", "chemical_potentials_from_elements_at_0_K_eV": {"Zn": -2.18, "La": -7.53}, "in_equilibrium_with": ["O₂ gas at 1000 K and 1 bar", "solid ZnO from the Materials Project"]}, "capture_of_a_carrier": {"charge_before": 0, "captures": "electron", "zero_phonon_line_eV": 4.51, "relaxation_energy_eV": 1.7, "mean_phonon_energy_meV": 42, "huang_rhys_factor": 40.6, "classical_barrier_to_nonradiative_capture_eV": 1.16, "emission_peak_if_radiative_eV": 2.81, "emission_width_at_300_K_eV": 0.77}}, "bader_charges": {"method": "Bader's partition of r²SCAN's density in our DFT code, on VASP's structures and spins, in units of e. They are usually much smaller than formal charges.", "by_the_cell's_charge": {"+2": {"guest": 1.3, "atom_that_it_replaces": 2.09, "nearest_neighbours": [{"element": "O", "count": 4, "mean_charge": -1.17, "in_the_perfect_crystal": -1.37}]}, "+1": {"guest": 1.29, "atom_that_it_replaces": 2.09, "nearest_neighbours": [{"element": "O", "count": 4, "mean_charge": -1.2, "in_the_perfect_crystal": -1.37}]}, "−1": {"guest": 1.27, "atom_that_it_replaces": 2.09, "nearest_neighbours": [{"element": "O", "count": 4, "mean_charge": -1.36, "in_the_perfect_crystal": -1.37}]}, "−3": {"guest": 0.13, "atom_that_it_replaces": 2.09, "nearest_neighbours": [{"element": "O", "count": 6, "mean_charge": -1.39, "in_the_perfect_crystal": -1.4}]}}}, "second_code": {"method": "Our DFT code repeated the stable states in r²SCAN as single points on VASP's structures and spins, with its own PAW files and its own energies of the elements. It then searched each for a lower electronic state, with the spin free and the atoms held. The structures, the band edges, any change in a larger supercell and any hydrogen-like estimate are taken from the first calculation, so those aren't checked.", "levels_above_valence_band": {"(+1/−1)": {"VASP_eV": 1.21, "dft_eV": 1.24, "difference_as_percent_of_the_gap": 0.4}, "(−1/−3)": {"VASP_eV": 4.59, "dft_eV": 4.6, "difference_as_percent_of_the_gap": 0.2}}, "formation_energy_from_the_elements_in_mid_gap": {"VASP_eV": 5.94, "dft_eV": 5.84, "difference_as_percent": -1.7}, "search_by_charge": {"+2": "It found no state more than 0.05 eV lower.", "+1": "It found no state more than 0.05 eV lower.", "−1": "It found no state more than 0.05 eV lower.", "−3": "It found no state more than 0.05 eV lower."}}, "g0w0": {"method": "Our DFT code ran G₀W₀ from r²SCAN, without spin–orbit coupling, on the host's own cell, with a k-mesh of 5×5×4, and on the defect's closed shells, with the supercell's 60 sites and one k-point. A closed shell's quasiparticle gives the level with the atoms held, and our own code corrects that for the cell's size, taking its charge as a point. VASP's energy of the relaxation that follows is added where an electron leaves, and subtracted where one arrives. A level that takes several electrons at once is the mean of its steps. These levels weren't converged in the cell's size or checked against measurements, and a d or f level can depend strongly on the functional from which G₀W₀ starts.", "host's_gap_eV": 5.56, "levels": {"(+1/−1)": {"r²SCAN's_level_as_percent_of_HSE06's_gap": 23, "no_value_in_G₀W₀": "Some of the charge went to a band."}}}}, "HSE06": {"method": {"name": "HSE06 supercell at one k-point, with the atoms relaxed from where r²SCAN left them after a search in PBEsol, and corrected for its size, with r²SCAN's changes of energy in a larger supercell of 120 atoms", "program": "Our DFT code, after the semilocal runs in VASP 6.6.1, with our own scripts for the search, the relaxations and the size correction", "known_error": "As it's run here, 22 levels of single acceptors were 0.12 eV from measured ones on average, or 29% of their mean depth. It gave no value for 2 more, which may be the harder ones. The tests of the method as it's run here weren't blind: the calculation, and our rules for which values count, were refined after results on those cases had been seen, though nothing was fitted to them."}, "values": {"host_band_gap_eV": 5.23, "stable_charges": [1, -1, -3], "further_charges_may_be_stable": true, "transition_levels": [{"charges": "+1/-1", "above_valence_band_eV": 1.32, "below_conduction_band_eV": 3.91}, {"charges": "-1/-3", "above_valence_band_eV": 4.57, "below_conduction_band_eV": 0.67}]}}, "DD-RSH-CAM": {"method": {"name": "DD-RSH-CAM supercell at one k-point, with the atoms relaxed from where r²SCAN left them after a search in PBEsol, and corrected for its size, with r²SCAN's changes of energy in a larger supercell of 120 atoms", "program": "Our DFT code, after the semilocal runs in VASP 6.6.1, with our own scripts for the search, the relaxations and the size correction", "known_error": "As it's run here, 20 levels of single acceptors were 0.53 eV from measured ones on average, or 122% of their mean depth, and mostly too deep. We count that as a miss. It gave no value for 4 more, which may be the harder ones. The tests of the method as it's run here weren't blind: the calculation, and our rules for which values count, were refined after results on those cases had been seen, though nothing was fitted to them."}, "values": {"host_band_gap_eV": 6.23, "stable_charges": [1, -1, -3], "further_charges_may_be_stable": true, "transition_levels": [{"charges": "+1/-1", "above_valence_band_eV": 2.08, "below_conduction_band_eV": 4.15}, {"charges": "-1/-3", "above_valence_band_eV": 5.34, "below_conduction_band_eV": 0.89}]}}}, "agreement": "The functionals r²SCAN, HSE06 and DD-RSH-CAM agree that this defect can turn positive (a donor level) or negative (an acceptor level), and that it is stable at a charge of +1, −1 and −3. A level counts here however deep it is, and needn't dope the crystal. Further charges may be stable in each. Of the levels that can be compared, (+1/−1) differs most: r²SCAN, HSE06 and DD-RSH-CAM put it 23%, 25% and 33% of the way up their gaps, and differ by 10% of the gap. These results aren't independent: the hybrids start from r²SCAN's structures and spins, or from each other's, and try no other charge, and r²SCAN takes HSE06's band edges.", "formation_energy_from_the_elements_in_mid_gap": {"about": "The guest comes from its element at 0 K, and any atom that it replaces returns to its own, so no compound limits their chemical potentials. The Fermi level is in the middle of HSE06's gap, and each method has its own lowest charge there. The elements have r²SCAN's structures and magnetic orders in each method, but for weak moments and moves worth under 0.05 eV, and any change that r²SCAN found in a larger supercell is added in each. Unless it's noted otherwise, the r²SCAN and rev-vdW-DF2 values are VASP's, shifted by our DFT code's difference from it on single points in r²SCAN. The HSE06 value comes from the same code and supercells as its levels, with no dispersion forces. The rev-vdW-DF2 value comes from single points in VASP on r²SCAN's structures and spins, at each charge within 0.5 eV of the lowest in r²SCAN. HSE06's and rev-vdW-DF2's formation energies haven't been checked against measurements. HSE06's value rests on elemental La, and a hybrid is poorly suited to a metal with partly filled d bands.", "r²SCAN": {"program": "VASP, shifted towards our DFT code", "charge": -1, "energy_eV": 5.84}, "HSE06": {"program": "our DFT code", "charge": -1, "energy_eV": 5.72, "by_charge_with_fermi_level_at_valence_band_top_eV": {"+1": 5.69, "−1": 8.34, "−3": 17.47}}, "rev-vdW-DF2": {"program": "VASP, shifted towards our DFT code", "charge": -1, "energy_eV": 5.62}, "agreement": {"on_the_sign": "they agree", "spread_eV": 0.22, "spread_as_percent_of_the_mean_size": 4}}, "explaining_quantities": {"about": "These are for the first supercell, and the charges that came out stable, except those whose energy is only an estimate. Each functional relaxes from the last one's structure, and stops once it's predicted to gain under 8 meV more (16 in r²SCAN, after its first step), so distances may be a few hundredths of an Å off its own minimum, or still the last one's. One k-point can split bonds that should be equal, by as much as 6% for a soft centre in a narrow gap, and so a splitting of that size doesn't show a real distortion. A guest's move off its site may be false too. Orbitals are Kohn–Sham ones at the supercell's one k-point, which misses the band edges, and count from that functional's own valence-band top with no correction for the cell's charge, so they aren't transition levels. The nearest atoms needn't all be bonded.", "host_band_edges_on_r²SCAN's_structure_with_the_mean_potentials_aligned": {"r²SCAN": {"valence_band_top_eV": 0.0, "conduction_band_bottom_eV": 4.24}, "HSE06": {"valence_band_top_eV": -0.69, "conduction_band_bottom_eV": 4.59}}, "host_static_permittivity_in_r²SCAN_principal_values": [26.0, 26.0, 26.7], "r²SCAN": {"moments_and_shares": "within VASP's atomic spheres", "nearest_atoms_of_the_replaced_atom_Å": {"O": [2.37, 2.37, 2.37, 2.45, 2.73, 2.73, 2.73]}, "by_charge": {"+2": {"is_settled": false, "nearest_atoms_Å": {"O": [1.94, 1.94, 2.03, 2.07, 3.01, 3.09], "La": [3.35]}, "guest_off_its_site_Å": 0.59, "largest_move_of_a_host_atom_Å": 1.76, "the_cell's_moment_μB": 1, "moment_on_the_guest_μB": 0.01, "highest_filled_orbital": {"eV": 0.0, "percent_on_the_guest": 11}, "lowest_empty_orbital": {"eV": 0.17, "percent_on_the_guest": 1}}, "+1": {"nearest_atoms_Å": {"O": [1.95, 1.96, 2.04, 2.07, 3.05, 3.1], "La": [3.37]}, "guest_off_its_site_Å": 0.55, "largest_move_of_a_host_atom_Å": 1.77, "the_cell's_moment_μB": 0, "highest_filled_orbital": {"eV": 0.05, "percent_on_the_guest": 1}, "lowest_empty_orbital": {"eV": 3.75, "percent_on_the_guest": 5}}, "-1": {"nearest_atoms_Å": {"O": [1.99, 1.99, 1.99, 2.14], "La": [3.35, 3.35, 3.35]}, "guest_off_its_site_Å": 0.73, "largest_move_of_a_host_atom_Å": 0.42, "the_cell's_moment_μB": 0, "highest_filled_orbital": {"eV": 0.04, "percent_on_the_guest": 0}, "lowest_empty_orbital": {"eV": 4.32, "percent_on_the_guest": 2}}, "-3": {"nearest_atoms_Å": {"O": [2.59, 2.6, 2.6, 2.93, 2.93, 2.94, 3.34]}, "guest_off_its_site_Å": 0.35, "largest_move_of_a_host_atom_Å": 0.78, "the_cell's_moment_μB": 0, "highest_filled_orbital": {"eV": 2.45, "percent_on_the_guest": 46}, "lowest_empty_orbital": {"eV": 4.29, "percent_on_the_guest": 0}}}}, "HSE06": {"moments_and_shares": "Hirshfeld's and Voronoi's, in our DFT code", "nearest_atoms_of_the_replaced_atom_Å": {"O": [2.36, 2.36, 2.36, 2.44, 2.73, 2.73, 2.73]}, "by_charge": {"+3": {"is_settled": false, "nearest_atoms_Å": {"O": [1.96, 1.96, 2.02, 2.08, 3.03, 3.06], "La": [3.34]}, "guest_off_its_site_Å": 0.51, "largest_move_of_a_host_atom_Å": 1.78, "the_cell's_moment_μB": 2, "moment_on_the_guest_μB": 0.0, "highest_filled_orbital": {"eV": -0.03, "percent_on_the_guest": 3}, "lowest_empty_orbital": {"eV": 1.58, "percent_on_the_guest": 1}}, "+2": {"is_settled": false, "nearest_atoms_Å": {"O": [1.96, 1.96, 2.04, 2.08, 3.03, 3.16], "La": [3.36]}, "guest_off_its_site_Å": 0.53, "largest_move_of_a_host_atom_Å": 1.77, "the_cell's_moment_μB": 1, "moment_on_the_guest_μB": 0.0, "highest_filled_orbital": {"eV": -0.04, "percent_on_the_guest": 1}, "lowest_empty_orbital": {"eV": 1.67, "percent_on_the_guest": 0}}, "+1": {"nearest_atoms_Å": {"O": [1.97, 1.97, 2.04, 2.09, 3.04, 3.14], "La": [3.36]}, "guest_off_its_site_Å": 0.53, "largest_move_of_a_host_atom_Å": 1.78, "the_cell's_moment_μB": 0, "highest_filled_orbital": {"eV": 0.01, "percent_on_the_guest": 0}, "lowest_empty_orbital": {"eV": 5.11, "percent_on_the_guest": 6}}, "-1": {"nearest_atoms_Å": {"O": [1.99, 1.99, 1.99, 2.13], "La": [3.34, 3.35, 3.35]}, "guest_off_its_site_Å": 0.72, "largest_move_of_a_host_atom_Å": 0.41, "the_cell's_moment_μB": 0, "highest_filled_orbital": {"eV": 0.02, "percent_on_the_guest": 0}, "lowest_empty_orbital": {"eV": 5.38, "percent_on_the_guest": 2}}, "-3": {"nearest_atoms_Å": {"O": [2.62, 2.62, 2.63, 2.95, 2.95, 2.95, 3.31]}, "guest_off_its_site_Å": 0.39, "largest_move_of_a_host_atom_Å": 0.78, "the_cell's_moment_μB": 0, "highest_filled_orbital": {"eV": 2.77, "percent_on_the_guest": 48}, "lowest_empty_orbital": {"eV": 5.34, "percent_on_the_guest": 0}}}}, "DD-RSH-CAM": {"moments_and_shares": "Hirshfeld's and Voronoi's, in our DFT code", "nearest_atoms_of_the_replaced_atom_Å": {"O": [2.36, 2.36, 2.36, 2.44, 2.73, 2.73, 2.73]}, "by_charge": {"+3": {"is_settled": false, "nearest_atoms_Å": {"O": [1.96, 1.97, 2.0, 2.08, 3.03, 3.08], "La": [3.34]}, "guest_off_its_site_Å": 0.51, "largest_move_of_a_host_atom_Å": 1.79, "the_cell's_moment_μB": 2, "moment_on_the_guest_μB": 0.0, "highest_filled_orbital": {"eV": -0.09, "percent_on_the_guest": 1}, "lowest_empty_orbital": {"eV": 3.36, "percent_on_the_guest": 2}}, "+2": {"is_settled": false, "nearest_atoms_Å": {"O": [1.96, 1.97, 2.03, 2.08, 3.03, 3.19], "La": [3.34]}, "guest_off_its_site_Å": 0.53, "largest_move_of_a_host_atom_Å": 1.78, "the_cell's_moment_μB": 1, "moment_on_the_guest_μB": 0.0, "highest_filled_orbital": {"eV": -0.07, "percent_on_the_guest": 0}, "lowest_empty_orbital": {"eV": 3.48, "percent_on_the_guest": 1}}, "+1": {"nearest_atoms_Å": {"O": [1.96, 1.97, 2.03, 2.09, 3.03, 3.16], "La": [3.35]}, "guest_off_its_site_Å": 0.53, "largest_move_of_a_host_atom_Å": 1.79, "the_cell's_moment_μB": 0, "highest_filled_orbital": {"eV": 0.0, "percent_on_the_guest": 0}, "lowest_empty_orbital": {"eV": 6.26, "percent_on_the_guest": 5}}, "-1": {"nearest_atoms_Å": {"O": [1.99, 1.99, 2.0, 2.12], "La": [3.34, 3.34, 3.34]}, "guest_off_its_site_Å": 0.72, "largest_move_of_a_host_atom_Å": 0.4, "the_cell's_moment_μB": 0, "highest_filled_orbital": {"eV": 0.01, "percent_on_the_guest": 0}, "lowest_empty_orbital": {"eV": 6.43, "percent_on_the_guest": 2}}, "-3": {"nearest_atoms_Å": {"O": [2.62, 2.63, 2.63, 2.97, 2.97, 2.98, 3.35]}, "guest_off_its_site_Å": 0.35, "largest_move_of_a_host_atom_Å": 0.8, "the_cell's_moment_μB": 0, "highest_filled_orbital": {"eV": 3.18, "percent_on_the_guest": 51}, "lowest_empty_orbital": {"eV": 6.37, "percent_on_the_guest": 0}}}}}, "structure": {"host": {"relaxed_in": "r²SCAN", "relaxed_by": "our DFT code", "cell": {"a": 3.935, "c": 6.127}, "sites": [["La", "2d", "1/3", "2/3", 0.2462], ["O", "1a", 0, 0, 0], ["O", "2d", "1/3", "2/3", 0.6461]], "starting_structure": "a calculated one from the Materials Project"}, "defect_in_r²SCAN": {"supercell_vectors_Å": [[7.871, 0.0, -6.127], [-3.935, 6.816, -6.127], [3.935, 6.816, 6.127]], "the_16_nearest_atoms_from_the_guest_by_charge_Å": {"+2, not settled": [["O", -0.31, 1.91, -0.01], ["O", 1.55, -1.15, 0.19], ["O", -0.47, -0.19, 1.96], ["O", -1.17, -1.31, -1.1], ["O", -0.42, -2.28, -1.92], ["O", 1.96, 1.06, -2.14], ["La", 1.55, -1.27, 2.69], ["La", -0.37, 2.09, 2.6], ["La", 3.53, -0.04, -0.39], ["O", -2.62, 1.18, -2.09], ["La", 1.62, 3.31, -0.47], ["La", 1.64, -3.46, -0.42], ["La", -2.33, -1.2, 2.95], ["La", 1.69, -1.07, -3.47], ["La", -2.3, 3.32, -0.46], ["La", -0.33, 2.19, -3.41]], "+1": [["O", -0.24, 1.93, 0.03], ["O", 1.58, -1.13, 0.21], ["O", -0.44, -0.17, 1.98], ["O", -1.13, -1.35, -1.09], ["O", -0.35, -2.32, -1.95], ["O", 2.01, 1.04, -2.12], ["La", 1.59, -1.24, 2.7], ["La", -0.32, 2.1, 2.61], ["O", -2.64, 1.23, -2.05], ["La", 3.57, -0.03, -0.37], ["La", 1.65, 3.33, -0.43], ["La", 1.66, -3.43, -0.4], ["La", -2.3, -1.2, 2.96], ["La", -2.26, 3.26, -0.47], ["La", 1.73, -1.06, -3.46], ["La", -0.33, 2.2, -3.37]], "-1": [["O", 1.72, -0.99, -0.06], ["O", 0.0, 1.99, -0.06], ["O", -1.72, -1.0, -0.06], ["O", 0.0, 0.0, 2.14], ["La", -2.0, -1.14, 2.43], ["La", 1.99, -1.16, 2.43], ["La", 0.01, 2.3, 2.43], ["O", 0.0, -2.57, -2.37], ["O", -2.21, 1.28, -2.39], ["O", 2.22, 1.27, -2.39], ["La", 1.92, -3.31, -0.72], ["La", 1.9, 3.33, -0.72], ["La", -1.95, 3.3, -0.73], ["La", -3.84, -0.02, -0.72], ["La", 3.84, 0.03, -0.73], ["La", -1.88, -3.34, -0.73]], "-3": [["O", -0.01, 2.34, 1.11], ["O", -2.02, -1.19, 1.11], ["O", 2.04, -1.16, 1.11], ["O", 2.24, 1.47, -1.19], ["O", -2.39, 1.21, -1.19], ["O", 0.15, -2.68, -1.19], ["O", 0.0, 0.0, -3.34], ["La", 0.06, 2.23, -2.57], ["La", -1.96, -1.07, -2.57], ["La", 1.91, -1.17, -2.57], ["O", 0.0, 0.0, 3.58], ["La", -2.02, 3.32, 0.34], ["La", -1.87, -3.41, 0.35], ["La", 3.89, 0.08, 0.35], ["La", 1.93, 3.4, 0.42], ["La", -3.91, -0.03, 0.42]]}}}, "notes": {"on all the methods": ["Charges from +3 to −3 were calculated, in a supercell of 60 atoms whose images lie 10.0 Å apart. There, at one mean-value k-point, away from Γ, VASP relaxed 122 defect structures with PBEsol, and then, with r²SCAN, the best at each charge that the defect held. A relaxation stops, often at its first step in the second functional, once it is predicted to gain under 4 meV more in the first or 8 meV in the second (16 after its first step), and that gain is counted. One that runs out of steps may have up to 50 meV left. The size correction (after Kumagai and Oba) uses a static permittivity of 26 to 27 by axis. Of the structures in PBEsol, 76 began from random distortions, at charges of +3, +2, +1, 0, −1, −2 and −3, and 43 of these came to no usable end. Where PBEsol left other forms near the best there, the lowest few were relaxed in r²SCAN too. Last, ten in PBEsol began from the best structure of a nearby charge. That stage found no clearly lower state that is counted. Since the first supercell's size can decide between close structures, two more of them, at a charge of −3, were relaxed in r²SCAN in a larger one too. No clearly lower state came of that.", "Much of the conduction-band bottom lies on La, whose 4f levels r²SCAN misplaces, so the defect's levels are less sure than usual.", "This Zn has no valence electron left to give once the defect's charge is −1, so at +1 the further holes are on the host's atoms.", "Only the nearest neighbours are listed, so longer bonds may be left out.", "Every value leaves out spin–orbit coupling, which in r²SCAN hardly changes the host's gap.", "The host was relaxed with its symmetry kept. On a coarser k-mesh that both codes took, VASP's gap with the supercell's PAW files differs from our DFT code's in HSE06 by +0.012 eV (+0.2%), and in DD-RSH-CAM by +0.013 eV (+0.2%).", "DD-RSH-CAM's share of exact exchange comes from the electronic permittivity in r²SCAN, and wasn't made self-consistent. Fitted to the screening in the random-phase approximation on r²SCAN's bands, its inverse range is 1.44 Å⁻¹.", "The search can still miss a lower structure. In 91 settled defects of a random sample, twelve further random starting structures at each charge that they held lowered the least energy at some Fermi level by over 0.1 eV in 11, in r²SCAN's first supercell. The median of those falls was 0.4 eV (17% of the gap), and the largest 1.9 eV. Counting unstable charges too, 27 of 424 states fell by over 0.1 eV. This record's values include no such further random structures.", "To scale any error here, 0.1 eV is 1.9% of this crystal's gap in HSE06. The tests and other runs of ours that the methods' notes cite mostly used earlier builds of the programs."], "on r²SCAN": ["Aligned by the mean electrostatic potential, HSE06's valence-band top lies 0.69 eV below r²SCAN's, and its conduction-band bottom 0.35 eV above r²SCAN's, whose gap is 4.24 eV with the supercell's settings. Unless it is said below, a deep level stays put while those edges move, so its depth changes by that edge's shift.", "With r²SCAN, VASP also relaxed the states that are stable or nearly so in a larger supercell, of 120 atoms whose images lie 13.6 Å apart, and corrected them likewise. That changed their energies by +0.04 eV at +3, +0.08 eV at +2, +0.09 eV at +1, +0.11 eV at 0, +0.08 eV at −1, +0.08 eV at −2 and +0.07 eV at −3. The results include those changes, while the structures and the relaxation that follows a capture are the first cell's. Any other charge takes the change of the nearest one that was repeated. Counting from the valence-band top, the first cell alone gave (+2/+1) at 0.64 eV; (+1/−1) at 1.22 eV; (−1/−3) at 4.60 eV. Not all of that is settled.", "The level (+1/−1) takes more than one electron at once (negative U), and there the charge 0 lies 0.43 eV higher. The level (−1/−3) takes more than one electron at once (negative U), and there the charge −2 lies 0.29 eV higher.", "At a charge of −1, it has 4 O at 1.99 to 2.14 Å, where La had 7 O at 2.37 to 2.73 Å (of which 3 O are now 3.50 Å away), and lies 0.7 Å off the site. At a charge of +1, it has 4 O at 1.95 to 2.07 Å, where La had 7 O at 2.37 to 2.73 Å (of which 3 O are now 3.05 to 3.56 Å away), and lies 0.5 Å off the site, and one O atom has moved 1.8 Å off its site, and two O have formed a bond of 1.51 Å. At a charge of −3, it has 6 O at 2.59 to 2.94 Å, where La had 7 O at 2.37 to 2.73 Å (of which 1 O is now 3.58 Å away), and lies 0.3 Å off the site, and one O atom has moved 0.8 Å away from the defect's site. At a charge of +2, with one unpaired electron and 43% of the atoms' spin on one O, it has 4 O at 1.94 to 2.07 Å, where La had 7 O at 2.37 to 2.73 Å (of which 3 O are now 3.01 to 3.56 Å away), and lies 0.6 Å off the site, and one O atom has moved 1.8 Å off its site, and two O have formed a bond of 1.48 Å.", "At a charge of 0 the defect can capture an electron from the conduction-band bottom, which frees 4.51 eV. The atoms then move, by 7.4 amu^½ Å in mass-weighted distance, and give 1.70 eV to phonons, so the emission peaks at 2.81 eV. Of that relaxation, 0.36 eV is the correction for the cell's size, mostly for the ions' polarisation beyond it. The motion and its forces are only those within the cell. By the forces that set off that motion, the phonons' mean energy is 42 meV, and so the Huang–Rhys factor is 41. That makes the band 0.63 eV wide at half its height in the cold, and 0.77 eV at 300 K. The two states' parabolas cross 1.2 eV up, which is the classical barrier to capture without light. Any error in HSE06's gap passes into these energies. This capture is at the level (0/−1), 0.78 eV above the valence-band top and 4.51 eV below the conduction-band bottom. That isn't among the levels above, since the state at a charge of 0 misses being stable by 0.43 eV where it comes nearest. In that state, with one unpaired electron and 89% of the atoms' spin on two O, it has 4 O at 1.97 to 2.07 Å, where La had 7 O at 2.37 to 2.73 Å (of which 3 O are now 3.27 to 3.47 Å away), and lies 0.5 Å off the site, and one O atom has moved 1.1 Å off its site. Stiff modes rule the phonons' mean energy, so the Huang–Rhys factor is a lower bound. In our tests of an earlier version of this method in GaN, emission peaks were 0.15 to 0.9 eV too low, or 4 to 26% of its gap.", "At a charge of +2 the last hole lies on the host, is repelled by the defect, and is bound by less than the valence-band top moves from r²SCAN to HSE06, so that charge isn't counted. Whether a charge more positive than +1 is stable isn't known, since that turns on an energy that this method can't give.", "These numbers aren't settled, and are only for information. With the Fermi level at the valence-band top, the formation energy came out at 0.26 eV at a charge of +3 and 0.06 eV at +2. Counted from the valence-band top, the runs put the level (+2/+1) at 0.64 eV.", "O₂ is taken as no richer than at 1000 K and 1 bar, and all else is at 0 K. With the Fermi level less than 2.15 eV below the conduction-band bottom its energy is below zero, so it would form until it had pushed the Fermi level back.", "HSE06 often makes so wide a gap too narrow, by a few tenths of an eV or, in the widest, by over 2 eV, so levels may lie further from one edge or both than is given, and one just inside the true gap may be missed. The edges' error also passes into the formation energies of charged states, and of those with a shallow or localised carrier.", "The chemical potentials rest on energies at 0 K in r²SCAN, by our DFT code, of the elements, the host and any competing phases, each relaxed within its symmetry and searched for lower magnetic states in small cells. Those phases were picked from lists of known and predicted crystals by earlier calculations and learned potentials' estimates, so one may have been missed. Unmeasured cells that seem to be only the host with a little of the guest weren't counted.", "Between the charges +2 and +1 this Zn's Bader charge changes by only 0.01 e, so the carriers that make that difference probably lie mostly on the host's atoms.", "Between the charges +1 and −1 this Zn's Bader charge changes by only 0.02 e, so the carriers that make that difference probably lie mostly on the host's atoms."], "on HSE06": ["Our DFT code then relaxed the perfect cell and seven of the defect's structures in HSE06, on the same lattice. The perfect cell's atoms moved by up to 0.01 Å, which gained 0.02 eV, and the defect's structures were given the same moves beforehand. The valence-band top and the gap of 5.23 eV are HSE06's by our DFT code for the crystal's own cell, whose atoms were relaxed likewise, but on a k-mesh and with its symmetry kept. That narrowed the gap by 0.05 eV.", "A charge of +3 or +2 isn't counted, since in r²SCAN the last carrier at +2 lies on the host, and is repelled by the defect.", "At each structure's end our DFT code searched for a lower electronic state, with the net spin free. The atoms were held in that search, so it can miss a state that is lower only once they have moved. For the states that count it found none more than 0.03 eV lower.", "With r²SCAN, VASP also relaxed the states that are stable or nearly so in a larger supercell, of 120 atoms whose images lie 13.6 Å apart, and corrected them likewise. That changed their energies by +0.04 eV at +3, +0.08 eV at +2, +0.09 eV at +1, +0.11 eV at 0, +0.08 eV at −1, +0.08 eV at −2 and +0.07 eV at −3. HSE06 wasn't run in that cell, and its energies at those charges are given the same changes. Any other charge takes the change of the nearest one that was repeated.", "As the Fermi level rises through the gap, the defect's charge seems to go from +3 to +2, then +1, then −1, then −3. (+3/+2) isn't settled, and came out 0.38 eV above the valence-band top and 4.85 eV below the conduction-band bottom. (+2/+1) isn't settled, and came out 0.57 eV above the valence-band top and 4.67 eV below the conduction-band bottom. (+1/−1) lies 1.32 eV above the valence-band top and 3.91 eV below the conduction-band bottom. It takes more than one electron at once (negative U), and there the charge 0 lies 0.66 eV higher. (−1/−3) lies 4.57 eV above the valence-band top and 0.67 eV below the conduction-band bottom. It takes more than one electron at once (negative U), and there the charge −2 lies 0.37 eV higher.", "Counting from the valence-band top, the study from r²SCAN's energies, in HSE06's gap of 5.28 eV on r²SCAN's structure, has (+2/+1) at 0.64 eV; (+1/−1) at 1.21 eV; (−1/−3) at 4.59 eV. Not all of that study's levels are settled.", "At a charge of −1, it has 4 O at 1.99 to 2.13 Å, where La had 7 O at 2.36 to 2.73 Å (of which 3 O are now 3.51 Å away), and lies 0.7 Å off the site. At a charge of +1, it has 4 O at 1.97 to 2.09 Å, where La had 7 O at 2.36 to 2.73 Å (of which 3 O are now 3.04 to 3.59 Å away), and lies 0.5 Å off the site, and one O atom has moved 1.8 Å off its site, and two O have formed a bond of 1.48 Å. At a charge of −3, it has 6 O at 2.62 to 2.95 Å, where La had 7 O at 2.36 to 2.73 Å (of which 1 O is now 3.62 Å away), and lies 0.4 Å off the site, and one O atom has moved 0.8 Å away from the defect's site. At a charge of +2, with one unpaired electron and 82% of the atoms' spin on one O, it has 4 O at 1.96 to 2.08 Å, where La had 7 O at 2.36 to 2.73 Å (of which 3 O are now 3.03 to 3.44 Å away), and lies 0.5 Å off the site, and one O atom has moved 1.8 Å off its site, and two O have formed a bond of 1.47 Å. At a charge of +3, with two unpaired electrons and 82% of the atoms' spin on two O, it has 4 O at 1.96 to 2.08 Å, where La had 7 O at 2.36 to 2.73 Å (of which 3 O are now 3.03 to 3.43 Å away), and lies 0.5 Å off the site, and one O atom has moved 1.8 Å off its site, and two O have formed a bond of 1.46 Å.", "The defect's own relaxation in HSE06 gained 0.51 eV at +3, 0.18 eV at +2, 0.05 eV at +1, 0.02 eV at 0, 0.02 eV at −1, 0.01 eV at −2 and 0.03 eV at −3.", "HSE06 often makes so wide a gap too narrow, by a few tenths of an eV or, in the widest, by over 2 eV, so levels may lie further from one edge or both than is given, and one just inside the true gap may be missed.", "The search can miss holes that are trapped on separate anions, and the hybrid was given a further start for them only where its notes say so, on one choice of atoms. So a state with several holes may lie lower than any here, by some tenths of an eV or more, which would move or add levels on the valence band's side."], "on DD-RSH-CAM": ["Our DFT code then relaxed the perfect cell and seven of the defect's structures in DD-RSH-CAM, on the same lattice. The perfect cell's atoms moved by up to 0.01 Å, which gained 0.05 eV, and the defect's structures were given the same moves beforehand. The valence-band top and the gap of 6.23 eV are DD-RSH-CAM's by our DFT code for the crystal's own cell, whose atoms were relaxed likewise, but on a k-mesh and with its symmetry kept. That narrowed the gap by 0.07 eV. DD-RSH-CAM's share of exact exchange falls from 100% at short range to 22% at long range, which is the inverse of the crystal's electronic permittivity, and is half way between at 0.3 Å.", "A charge of +3 or +2 isn't counted, since in r²SCAN the last carrier at +2 lies on the host, and is repelled by the defect.", "At each structure's end our DFT code searched for a lower electronic state, with the net spin free. The atoms were held in that search, so it can miss a state that is lower only once they have moved. For the states that count it found none more than 0.03 eV lower.", "With r²SCAN, VASP also relaxed the states that are stable or nearly so in a larger supercell, of 120 atoms whose images lie 13.6 Å apart, and corrected them likewise. That changed their energies by +0.04 eV at +3, +0.08 eV at +2, +0.09 eV at +1, +0.11 eV at 0, +0.08 eV at −1, +0.08 eV at −2 and +0.07 eV at −3. DD-RSH-CAM wasn't run in that cell, and its energies at those charges are given the same changes. Any other charge takes the change of the nearest one that was repeated.", "As the Fermi level rises through the gap, the defect's charge seems to go from +3 to +2, then +1, then −1, then −3. (+3/+2) isn't settled, and came out 1.37 eV above the valence-band top and 4.86 eV below the conduction-band bottom. (+2/+1) isn't settled, and came out 1.52 eV above the valence-band top and 4.71 eV below the conduction-band bottom. (+1/−1) lies 2.08 eV above the valence-band top and 4.15 eV below the conduction-band bottom. It takes more than one electron at once (negative U), and there the charge 0 lies 0.53 eV higher. (−1/−3) lies 5.34 eV above the valence-band top and 0.89 eV below the conduction-band bottom. It takes more than one electron at once (negative U), and there the charge −2 lies 0.34 eV higher.", "Counting from the valence-band top, the study from r²SCAN's energies, in HSE06's gap of 5.3 eV, has (+2/+1) at 0.64 eV; (+1/−1) at 1.21 eV; (−1/−3) at 4.59 eV. That puts (+2/+1) 4.64 eV, (+1/−1) 4.07 eV and (−1/−3) 0.69 eV below HSE06's conduction-band bottom. Not all of that study's levels are settled.", "At a charge of −1, it has 4 O at 1.99 to 2.12 Å, where La had 7 O at 2.36 to 2.73 Å (of which 3 O are now 3.52 Å away), and lies 0.7 Å off the site. At a charge of +1, it has 4 O at 1.96 to 2.09 Å, where La had 7 O at 2.36 to 2.73 Å (of which 3 O are now 3.03 to 3.59 Å away), and lies 0.5 Å off the site, and one O atom has moved 1.8 Å off its site, and two O have formed a bond of 1.46 Å. At a charge of −3, it has 6 O at 2.62 to 2.98 Å, where La had 7 O at 2.36 to 2.73 Å (of which 1 O is now 3.59 Å away), and lies 0.4 Å off the site, and one O atom has moved 0.8 Å away from the defect's site. At a charge of +2, with one unpaired electron and 88% of the atoms' spin on one O, it has 4 O at 1.96 to 2.08 Å, where La had 7 O at 2.36 to 2.73 Å (of which 3 O are now 3.03 to 3.43 Å away), and lies 0.5 Å off the site, and one O atom has moved 1.8 Å off its site, and two O have formed a bond of 1.46 Å. At a charge of +3, with two unpaired electrons and 88% of the atoms' spin on two O, it has 4 O at 1.96 to 2.08 Å, where La had 7 O at 2.36 to 2.73 Å (of which 3 O are now 3.03 to 3.42 Å away), and lies 0.5 Å off the site, and one O atom has moved 1.8 Å off its site, and two O have formed a bond of 1.45 Å.", "The defect's own relaxation in DD-RSH-CAM gained 0.78 eV at +3, 0.28 eV at +2, 0.09 eV at +1, 0.13 eV at 0, 0.03 eV at −1, 0.04 eV at −2 and 0.05 eV at −3.", "In our tests on oxides of Zn, Cd or main-group metals, DD-RSH-CAM's gap was usually wider than the measured one, in nine of them by 0.7 eV on average. So this gap may be too wide, and levels may lie nearer one edge or both than is given.", "The search can miss holes that are trapped on separate anions, and the hybrid was given a further start for them only where its notes say so, on one choice of atoms. So a state with several holes may lie lower than any here, by some tenths of an eV or more, which would move or add levels on the valence band's side."]}, "run_times": ["HSE06 single point, with a search for lower states, in our DFT code (60 atoms): 398 s on 8 vCPUs (Intel Xeon).", "HSE06 relaxation, with a search for lower states, in our DFT code, 8 runs (60 atoms): 244 to 4,212 s each on 8 vCPUs (AMD EPYC, Intel Xeon).", "HSE06 band edges of the host in our DFT code (5 atoms): 12 s on 16 vCPUs (AMD EPYC).", "HSE06 relaxation of the host's own cell in our DFT code (5 atoms): 23 s on 8 vCPUs (AMD EPYC).", "HSE06 band edges of the host in our DFT code (5 atoms): 26 s on 8 vCPUs (AMD EPYC).", "DD-RSH-CAM single point, with a search for lower states, in our DFT code (60 atoms): 880 s on 8 vCPUs (Intel Xeon).", "DD-RSH-CAM relaxation, with a search for lower states, in our DFT code, 9 runs (60 atoms): 547 to 4,394 s each on 8 vCPUs (AMD EPYC, Intel Xeon).", "DD-RSH-CAM band edges of the host in our DFT code (5 atoms): 14 s on 16 vCPUs (AMD EPYC).", "DD-RSH-CAM relaxation of the host's own cell in our DFT code (5 atoms): 40 s on 8 vCPUs (Intel Xeon).", "DD-RSH-CAM band edges of the host in our DFT code (5 atoms): 98 s on 8 vCPUs (Intel Xeon).", "HSE06 single point of a reference in our DFT code, 2 runs (2 to 4 atoms): 28 to 67 s each on 8 vCPUs (AMD EPYC).", "r²SCAN single point, with a search for lower states, in our DFT code, 5 runs (60 atoms): 73 to 159 s each on 8 vCPUs (Intel Xeon).", "r²SCAN single point of a reference in our DFT code, 2 runs (2 to 4 atoms): 5 to 6 s each on 8 vCPUs (AMD EPYC).", "G₀W₀ of the host in our DFT code (5 atoms): 14 s on 16 vCPUs (AMD EPYC).", "G₀W₀ of a doped supercell in our DFT code, 2 runs (60 atoms): 335 to 898 s each on 16 vCPUs (Intel Xeon)."]}